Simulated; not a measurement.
{"formula": "Eu3Bi4S9", "space_group": "Pnma", "property": "relaxed structure and formation energy", "method": {"name": "r²SCAN+rVV10", "program": "dft"}, "notes": ["A learned potential took the relaxation's first steps, and DFT finished it. No distortion of lower symmetry was looked for, except any that an order of spins or orbitals brings, so the crystal may be unstable against one.", "The values with spin–orbit coupling rest on a further run, with no atom moved and the spins started along c. All the others leave it out. In our tests on four compounds of Pb, formation energies lay 0.12 eV per atom below measured enthalpies on average without the coupling, and 0.03 below with it.", "The hull is built from a list of measured and predicted phases of these elements, in the same method. Most of those were relaxed by a learned potential and then loosely by DFT, which in a few left the potential's cell as it was.", "Without spin–orbit coupling, which lowers free atoms of Tl, Pb, Bi and Po, the cohesive energy is too high.", "A label such as Eu1 counts that element's sites, in the structure's order.", "Our list of phases has no other structure of this formula, so none was compared.", "r²SCAN can make the volume of a compound of divalent Eu 5% too small."], "caution": "Some of these results are doubtful; see the notes after them.", "values": {"formation_energy_eV_per_atom": -1.204, "energy_above_hull_meV_per_atom": 39, "cohesive_energy_eV_per_atom": 4.02, "band_gap_eV": 0.0, "states_at_fermi_level_per_eV_per_atom": null, "unenhanced_sommerfeld_coefficient_mJ_per_K2_per_mol_of_atoms": null, "density_g_per_cm3": 6.53, "volume_Å3_per_atom": 25.14, "magnetic_order": "ferromagnetic", "kind_of_order_is_decided_in_this_method": false, "net_moment_μB_per_formula_unit": 20.73, "formation_energy_with_spin_orbit_eV_per_atom": -1.146, "band_gap_with_spin_orbit_eV": 0.0, "states_at_fermi_level_with_spin_orbit_per_eV_per_atom": null, "dimensions_of_bonding": 3, "is_polar": false, "nearest_neighbours_Å": {"Bi–S": 2.52, "Eu–S": 3.0}, "neighbours": {"Eu1 and Eu3": "8 S at 3.00 to 3.32 Å", "Eu2": "8 S at 3.04 to 3.11 Å", "Bi1": "6 S (3 at 2.55 to 2.69 and 3 at 3.07 to 3.10 Å) and 1 Bi at 3.28 Å", "Bi2": "5 S (1 at 2.54, 2 at 2.66 and 2 at 3.01 Å)", "Bi3": "6 S (5 at 2.52 to 2.85 and 1 at 3.33 Å) and 1 Bi at 3.28 Å", "Bi4": "5 S (1 at 2.55, 2 at 2.73 and 2 at 2.87 Å) [BiS₅ square pyramid]", "S1, S4, S5 and S9": "1 Bi at 2.52 to 2.55 Å and 4 Eu at 3.02 to 3.18 Å", "S2": "4 Bi (2 at 2.82 and 2 at 2.87 Å) and 1 Eu at 3.00 Å", "S3": "4 Bi (2 at 2.66, 1 at 3.07 and 1 at 3.33 Å, the nearest two 100° apart) and 1 Eu at 3.07 Å", "S6": "4 Bi (2 at 2.85 and 2 at 3.10 Å) and 2 Eu at 3.14 and 3.32 Å", "S7": "4 Bi (2 at 2.73 and 2 at 3.01 Å) and 1 Eu at 3.14 Å", "S8": "2 Bi at 2.69 Å (98° apart) and 3 Eu (2 at 3.09 and 1 at 3.11 Å)"}, "shortest_distances_of_other_pairs_Å": {"Eu–Bi": 3.82}, "lowest_mixture_of_other_formulas": [{"formula": "Eu2BiS4", "space_group": "Pnma", "share_of_atoms": 0.656, "formation_energy_eV_per_atom": -1.678, "structure_is_from": "the Materials Project"}, {"formula": "Bi2S3", "space_group": "Pnma", "share_of_atoms": 0.312, "formation_energy_eV_per_atom": -0.454, "structure_is_from": "the Materials Project"}, {"formula": "Bi", "share_of_atoms": 0.031}], "energy_above_that_mixture_meV_per_atom": 39}, "structure": {"cell": {"a": 16.599, "b": 4.067, "c": 23.831}, "sites": [["Eu", "4c", 0.0522, 0.25, 0.2318], ["Eu", "4c", 0.1226, 0.25, 0.0563], ["Eu", "4c", 0.321, 0.25, 0.1764], ["Bi", "4c", 0.0913, 0.25, 0.8975], ["Bi", "4c", 0.1649, 0.25, 0.5045], ["Bi", "4c", 0.2583, 0.25, 0.8238], ["Bi", "4c", 0.474, 0.25, 0.8922], ["S", "4c", 0.0472, 0.25, 0.7019], ["S", "4c", 0.1284, 0.25, 0.3461], ["S", "4c", 0.2504, 0.25, 0.9633], ["S", "4c", 0.2511, 0.25, 0.5926], ["S", "4c", 0.301, 0.25, 0.7223], ["S", "4c", 0.3596, 0.25, 0.3054], ["S", "4c", 0.431, 0.25, 0.069], ["S", "4c", 0.4388, 0.25, 0.4686], ["S", "4c", 0.4464, 0.25, 0.6378]], "relaxed_in": "r²SCAN+rVV10", "before_relaxation": {"source": "a calculated one from the Open Quantum Materials Database", "space_group": "Pnma", "cell": {"a": 16.931, "b": 4.029, "c": 24.097}, "sites": [["Eu", "4c", 0.0563, 0.25, 0.2325], ["Eu", "4c", 0.1227, 0.25, 0.0579], ["Eu", "4c", 0.3208, 0.25, 0.1773], ["Bi", "4c", 0.0875, 0.25, 0.8977], ["Bi", "4c", 0.1712, 0.25, 0.508], ["Bi", "4c", 0.2576, 0.25, 0.8229], ["Bi", "4c", 0.4785, 0.25, 0.8872], ["S", "4c", 0.0492, 0.25, 0.706], ["S", "4c", 0.1264, 0.25, 0.3459], ["S", "4c", 0.2453, 0.25, 0.9643], ["S", "4c", 0.2555, 0.25, 0.5952], ["S", "4c", 0.3004, 0.25, 0.7223], ["S", "4c", 0.357, 0.25, 0.3063], ["S", "4c", 0.4265, 0.25, 0.0719], ["S", "4c", 0.4432, 0.25, 0.4691], ["S", "4c", 0.4457, 0.25, 0.6391]]}}, "notes_on_the_results": {"notes": ["Through their 8 S, Eu1 and Eu3 each share faces with 3 Eu, edges with 2 Eu and 6 Bi, and corners with 6 Eu and 2 Bi. Through its 8 S, Eu2 shares faces with 2 Eu and 1 Bi, edges with 4 Eu and 4 Bi, and corners with 4 Eu and 3 Bi. Through its 5 to 6 S, each Bi shares faces with 0 to 1 Eu and 0 to 1 Bi, edges with 4 Eu and 2 to 4 Bi, and corners with 0 to 4 Eu and 4 to 6 Bi (Bi–S–Bi 110 to 169°).", "The formation energy is relative to distorted bcc Eu (antiferromagnetic in r²SCAN+rVV10), rhombohedral Bi and orthorhombic S₈.", "The magnetic order is undecided, since the lowest states are too close to rank with confidence.", "It has no gap, as the valence and conduction bands overlap, by at least 0.40 eV. r²SCAN puts europium's filled 4f states too high, which often closes a gap, and then makes its magnetic order unreliable. In that functional the crystal's electrons nearly fill whole bands, so the real one may well be a semiconductor.", "r²SCAN+rVV10 can choose the wrong magnetic order in a metal.", "No value is given for the states at the Fermi level or the Sommerfeld coefficient, since the states vary too steeply with energy there for an average to describe them."], "on_the_method": {"known_error": "On compounds with a large volume per atom in our tests, it missed measured formation enthalpies by 0.06 eV per atom and volumes by 1.7% on average. Its competing phases and elements may have used any of our builds. Put on one zero, their energies agreed within 0.13 meV per atom in nine of ten, but about one magnetic run in fifty ended in another state."}}, "run_times": {"relaxation_and_ground_state": ["The learned potential PET-OMat, first guess at the structure, which DFT may not use (64 atoms): 13 s on 4 vCPUs (Intel Xeon).", "r²SCAN+rVV10 single point, 17 runs (spin-polarised): from 47 s (64 atoms, 8 k-points) to 11 min (64 atoms, 72 k-points) on 16 vCPUs, summing to 84 min.", "r²SCAN+rVV10 relaxation (64 atoms, 28 k-points, spin-polarised, 7 steps): 4.4 min on 16 vCPUs (AMD EPYC).", "r²SCAN+rVV10 single point, 9 runs (64 atoms, spin-polarised): from 4.0 min (24 k-points, light settings) to 90 min (72 k-points) on 16 vCPUs, summing to 2.9 h.", "r²SCAN+rVV10 single point, 24 runs (64 atoms, spin-polarised): from 21 min (24 k-points, light settings) to 4.4 h (72 k-points) on 32 vCPUs, summing to 48 h.", "r²SCAN+rVV10 single point, with its SCF unconverged, 26 runs (64 atoms, spin-polarised): from 12 min (24 k-points, light settings) to 2.6 h (72 k-points) on 16 vCPUs, summing to 17 h.", "r²SCAN+rVV10 single point, with its SCF unconverged, 3 runs (64 atoms, 72 k-points, spin-polarised): 60 min to 1.8 h each on 32 vCPUs (Intel Xeon), summing to 4.4 h.", "r²SCAN+rVV10 single point, out of memory (64 atoms, 24 k-points, spin-polarised, light settings): 2 s on 16 vCPUs (AMD EPYC).", "r²SCAN+rVV10 single point, out of memory, 2 runs (64 atoms, 72 k-points, spin-polarised): 2 s each on 32 vCPUs.", "r²SCAN+rVV10 single point, unfinished, 2 runs (64 atoms, 24 k-points, spin-polarised, light settings): 5.0 h each on 32 vCPUs.", "r²SCAN+rVV10 single point with band energies, with its SCF unconverged (64 atoms, 72 k-points, bands at 57 k-points, spin-polarised): 1.9 h on 16 vCPUs (Intel Xeon).", "r²SCAN+rVV10 single point with band energies (64 atoms, 72 k-points, bands at 57 k-points, spin-polarised): 2.7 h on 16 vCPUs (Intel Xeon).", "r²SCAN+rVV10 single point with density of states (64 atoms, 14 k-points, 112-point k-mesh for the density of states, spin-polarised): 24 min on 16 vCPUs (Intel Xeon).", "r²SCAN+rVV10+SOC single point with density of states (64 atoms, 14 k-points, 112-point k-mesh for the density of states): 15 min on 16 vCPUs (Intel Xeon).", "Together these used 2410 vCPU-hours."]}}